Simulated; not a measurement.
{"formula": "Sr2Si", "space_group": "Pnma", "property": "point defect", "of": {"defect": "interstitial Si"}, "method": {"name": "DD-RSH-CAM supercell at one k-point, with the atoms held where r²SCAN left them after a search in PBEsol, and corrected for its size", "program": "VASP 6.6.1, with our DFT code for the band gap and the permittivities, and pydefect 0.10.1 for the correction", "known_error": "This sort of defect wasn't checked systematically, but donors' levels deeper than 0.1 eV were 0.4 eV from measured ones on average, and anion vacancies' 0.2 eV."}, "notes": ["Charges from +4 to −2 were calculated, in a supercell of 48 atoms whose images lie 12.6 Å apart. There, at one mean-value k-point, away from Γ, VASP relaxed 29 defect structures with PBEsol, and then, with r²SCAN, the best at each charge that the defect held. A relaxation stops, often at its first step in the second functional, once it is predicted to gain under 4 meV more in the first or 8 meV in the second, and that gain is counted. One that runs out of steps may have up to 50 meV left. The size correction (after Kumagai and Oba) uses a static permittivity of 22 to 26 by axis.", "Each charge's spin was chosen at a k-point that splits degenerate levels, and in PBEsol unless another came close there, so a higher one may be the true one. Only its likeliest places were calculated, so a lower one may have been missed. Only the nearest neighbours are listed, so longer bonds may be left out."], "caution": "Some of these results are doubtful; see the notes after them.", "structure": {"cell": {"a": 8.132, "b": 5.142, "c": 9.58}, "sites": [["Sr", "4c", 0.0187, 0.25, 0.1739], ["Sr", "4c", 0.1506, 0.25, 0.5785], ["Si", "4c", 0.2532, 0.25, 0.8985]], "relaxed_in": "r²SCAN", "starting_structure": "a measured one from the Crystallography Open Database"}, "values": {"host_band_gap_eV": 0.76, "stable_charges": null, "transition_levels": [{"charges": "+2/+1", "above_valence_band_eV": 0.25, "below_conduction_band_eV": 0.51}, {"charges": "+1/-1", "above_valence_band_eV": null, "below_conduction_band_eV": null}]}, "ground_state": {"method": "r²SCAN", "program": "our DFT code", "energy_above_hull_meV_per_atom": 0, "magnetic_order": "none"}, "notes_on_the_results": {"notes": ["VASP then ran DD-RSH-CAM on six of the defect's structures and on the perfect cell, with the atoms held. Those are the states that were stable in r²SCAN or might become so, and the hybrid hasn't tested any other charge. The valence-band top is the perfect cell's highest level, moved by r²SCAN's step from its k-point to the true top, and the gap of 0.8 eV is DD-RSH-CAM's by our DFT code. DD-RSH-CAM's share of exact exchange falls from 100% at short range to 8% at long range, which is the inverse of the crystal's electronic permittivity, and is half way between at 0.4 Å.", "The study in r²SCAN has these doubts. The closed shell at a charge of 0 came out unstable beside a stable open one, from whose structure it wasn't started. So a lower form or spin of it may have been missed, and its energy and levels aren't settled. That charge may be the lowest in mid-gap, so the energy there isn't settled. The hybrid ran only on its structures, so a level beside a charge of 0 isn't settled here either.", "As the Fermi level rises through the gap, the defect's charge seems to go from +2 to +1, then −1. (+2/+1) lies 0.25 eV above the valence-band top and 0.51 eV below the conduction-band bottom. (+1/−1) isn't settled, and came out 0.56 eV above the valence-band top and 0.20 eV below the conduction-band bottom. It takes more than one electron at once, but there the charge 0 lies 0.04 eV higher, so near that a negative U isn't shown.", "Counting from the valence-band top, the study from r²SCAN's energies, in HSE06's gap of 0.8 eV, has (+2/+1) at 0.30 eV; (+1/−1) at 0.59 eV. That puts (+2/+1) 0.51 eV and (+1/−1) 0.23 eV below HSE06's conduction-band bottom. Not all of that study's levels are settled.", "At a charge of +2, it has 2 Si at 2.31 to 2.41 Å. At a charge of +1, with one unpaired electron and 37% of the atoms' spin on one Si, it has 2 Si at 2.35 to 2.46 Å. At a charge of −1, with one unpaired electron and 49% of the atoms' spin on two Si, it has 1 Si at 2.29 Å, and one Si atom has moved 1.0 Å away from it.", "That near the valence-band top, and at so high a charge, (+2/+1) may not lie in the gap at all, given the error of the correction for the cell's size.", "The remaining notes are on the crystal's structure and ground state.", "At its size, the gap in r²SCAN is typically 20 to 40% too narrow, by our tests, and can be under half the real one."]}, "run_times": {"this_property": ["Our DFT code, r²SCAN DFPT permittivity and Born charges with their ground state (12 atoms, 108 k-points, further k-points of its own for the field's response): 41 s on 16 vCPUs (AMD EPYC).", "Our DFT code, RPA@r²SCAN dielectric matrix at one q-point with its ground state (12 atoms, 2 k-points, 1,671 empty bands, 150 eV screening cutoff): 59 s on 16 vCPUs (AMD EPYC).", "Our DFT code, DD-RSH-CAM single point (12 atoms, 54 k-points): 67 s on 32 vCPUs (AMD EPYC).", "Our DFT code, DD-RSH-CAM's screened stand-in single point with band energies (12 atoms, 54 k-points, bands at 3 k-points): 1.9 min on 32 vCPUs (AMD EPYC).", "Our DFT code, r²SCAN single point (12 atoms, 24 k-points): 4 s on 4 vCPUs (Intel Xeon 6975P-C).", "Our DFT code, HSE06 single point with band energies (12 atoms, 54 k-points, bands at 3 k-points): 86 s on 32 vCPUs (AMD EPYC).", "Our DFT code, r²SCAN single point with band energies (12 atoms, 54 k-points, bands at 4 k-points): 6 s on 4 vCPUs (AMD EPYC 9R45).", "Our DFT code, r²SCAN DFPT Γ-point phonons, permittivity and Born charges with their ground state (12 atoms, 108 k-points, further k-points of its own for the field's response): 5.6 min on 4 vCPUs (Intel Xeon 6975P-C).", "pydefect, finite-size charge corrections, 33 runs: 1 to 3 s each on 4 vCPUs (AMD EPYC), summing to 69 s.", "Its runs, timed or not, include those on the perfect crystal, and the semilocal search for the defect's structures."]}}